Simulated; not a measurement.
{"formula": "Na6VBr8", "space_group": "Fm-3m", "property": "electric field gradients and quadrupole couplings", "method": {"name": "r²SCAN+U+rVV10 (U = 1 eV on V)", "program": "dft", "known_error": "In our tests on 74 crystals, none a known magnet or with a U, 83 quadrupole couplings lay typically 10% from the measured ones, but small ones can be far off, and in four salts with nearly degenerate d orbitals Fe's Mössbauer splittings were mostly 1.6 to 3 times too large."}, "notes": ["The gradients are for atoms at rest. Vzz is the tensor's principal value of largest size. A coupling is the size of eQVzz/h, for the isotope's tabulated quadrupole moment Q (Stone, IAEA, INDC(NDS)-0833, 2021). A site's number counts its element's sites in the structure's order.", "The gradients are those of the magnetic state, whose order, uneven filling of the orbitals or slight distortion can give a site a gradient or an asymmetry that the structure's symmetry forbids. Where it makes a site's atoms differ, the largest is given. An NQR line leaves out the hyperfine field of that order, which would split it.", "The remaining notes are on the crystal's structure and ground state.", "In our tests on five chlorides and bromides, the gap in r²SCAN with a U was up to 1.5 eV too narrow.", "r²SCAN+U+rVV10 can choose the wrong magnetic order, or give one to a crystal that really has none."], "caution": "The crystal's structure or ground state is in some doubt; see the notes after the results.", "structure": {"cell": {"a": 11.692}, "sites": [["Na", "24d", 0, 0.25, 0.25], ["V", "4a", 0, 0, 0], ["Br", "8c", 0.25, 0.25, 0.25], ["Br", "24e", 0.2301, 0, 0]], "relaxed_in": "r²SCAN+U+rVV10 (U = 1 eV on V)", "starting_structure": "a calculated one, made by putting other elements into a structure from the Materials Project or the Crystallography Open Database and relaxing it with the learned potential PET-OMat"}, "values": {"sites": {"Na": {"Vzz_1e21_V_per_m2": 0.2, "asymmetry": 0.55, "isotope": "23Na", "quadrupole_coupling_size_MHz": 0.505, "highest_NQR_line_MHz": 0.265}, "V": {"Vzz_1e21_V_per_m2": 0.0}, "Br1": {"Vzz_1e21_V_per_m2": 0.0}, "Br2": {"Vzz_1e21_V_per_m2": 7.92, "asymmetry": 0.0, "Vzz_axis": "along ⟨100⟩ (towards a neighbouring V)", "isotope": "79Br", "quadrupole_coupling_size_MHz": 59.1, "highest_NQR_line_MHz": 29.5}}}, "ground_state": {"method": "r²SCAN+U+rVV10", "program": "dft", "energy_above_hull_meV_per_atom": 8, "magnetic_order": "ferromagnetic", "kind_of_order_is_decided_in_this_method": false}, "notes_on_the_results": {"notes": ["By Löwdin's projections, Br2's p orbital along the axis of Vzz holds 1.84 electrons, and the two across it 1.92 each on average. These counts move charge from anions to cations, so they compare only between sites with like neighbours, and to about 0.03 electron. In our tests an imbalance of under 0.2 electron followed the gradient poorly.", "The remaining notes are on the crystal's structure and ground state.", "The magnetic order is undecided, since the lowest states are too close to rank with confidence. The spins lie 8.3 Å or more apart and hardly couple, so they would be paramagnetic at all but the lowest temperatures.", "The gap depends on the order: in r²SCAN+U+rVV10 and on the same k-points, another state, with opposed spins and no net moment, has a gap that is 0.08 eV wider."]}, "run_times": {"this_property": ["r²SCAN+U+rVV10 single point with electric field gradients (15 atoms, 128 k-points, spin-polarised): 20 s on 16 vCPUs (Intel Xeon).", "r²SCAN+U+rVV10 single point (15 atoms, 128 k-points, spin-polarised): 23 s on 16 vCPUs (Intel Xeon).", "Together these used 11 vCPU-minutes."]}}